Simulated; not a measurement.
{"material": "amorphous Ge₄₀Te₆₀", "family": "selector and phase-change alloys", "design": {"base": "Ge", "second": "Te", "second_percent": 60, "third": null, "third_percent": 0, "fourth": null, "fourth_percent": 0}, "nominal_atomic_percent": {"Ge": 40.0, "Te": 60.0}, "method": "One cell of this glass, which learned potentials quenched from the melt and DFT then relaxed. One cell's values scatter about the glass's. The melts were cooled under a load, which was chosen to bring six trial glasses near their measured densities. So fast a quench leaves more disorder than a real glass has, and the composition may really crystallise or unmix. VASP then calculated the cells in r²SCAN+rVV10 at one k-point, without spin. A cell counts as relaxed if no force is over 0.15 eV/Å. A learned potential proposes how the ions follow a strain or a field, and directions in which it slides are pinned. That can leave one cell's modulus a fifth too high. The moduli are Voigt's averages, an upper bound. Neighbours are counted within 0.4 Å of the sum of their covalent radii but not across four-membered rings, and their means are over the atoms. The mean bond length averages each kind of bond's median. The formation energy is from the elements' crystals and molecules, whose runs had their own cutoff and k-meshes, with no correction. The electrons' responses are plain r²SCAN's. The spectrum is of independent electrons on a finer mesh, with the empty bands raised by HSE06's shift. Tauc's line is fitted where α is 100,000 to 400,000 per cm. The index is at 1550 nm, from that spectrum alone. The index leaves out the defects' absorption, below the Tauc gap or under 0.25 eV in r²SCAN. A nearly gapless cell's index can be a fifth from the others'.", "check_against_measurements": {"summary": "Against measurements on chalcogenide films and glasses, this method's mean error, and its root-mean-square error in a change, were: density 3% low and 4% (32 cases, and 1 with no value); Young's modulus 14% low and 20% (32 cases); index 7% high and 11% (18 cases); dielectric constant κ 4% high and 24% (8 cases, and 2 with no value); Tauc gap 22% low and 29% (27 cases). Over amorphous materials of all sorts, they were 1% high and 2% for 50 bond lengths, and 1% high and 13% for 53 coordination numbers. Between like materials the Tauc gap did no better than predicting no change. There were too few cases to judge dielectric constant κ. No formation energy or thermal conductivity was compared.", "properties": {"density": {"bar": "met", "least_change_taken_as_resolved": "10%"}, "Young's modulus": {"bar": "missed, with an error in a change of 20%, against a bar of 13% and 44% for predicting no change", "least_change_taken_as_resolved": "22%"}, "refractive index": {"bar": "missed, with an error in a change of 11%, against a bar of 3.5% and 22% for predicting no change", "least_change_taken_as_resolved": "13%"}, "mean bond length": {"bar": "missed, with an error in a change of 2.7% among films, against a bar of 2% and 22% for predicting no change", "least_change_taken_as_resolved": "4%"}, "mean coordination number": {"bar": "missed, with an error in a change of 13% (15% among films), against a bar of 10% and 69% for predicting no change", "least_change_taken_as_resolved": "17%"}}, "failed": {"Tauc gap, between like materials": "an error in a change of 29%, against a bar of 9% and 24% for predicting no change"}}, "atoms_in_the_cell": {"Ge": 40, "Te": 60}, "density_g_per_cm3": 5.405, "youngs_modulus_gpa": 23.864, "mean_coordination": 2.78, "mean_bond_length_angstrom": 2.656, "formation_energy_ev_per_atom": 0.043, "bulk_modulus_gpa": 16.49, "shear_modulus_gpa": 9.479, "failures": [], "structure_from_the_learned_potential": {"cubic_cell_side_angstrom": 14.545, "positions_angstrom": {"Ge": [[1.045, 4.781, 3.701], [0.79, 12.279, 2.038], [3.778, 11.463, 8.847], [0.889, 4.576, 0.06], [7.409, 10.308, 13.756], [2.203, 1.124, 3.687], [0.991, 1.042, 14.17], [9.531, 9.479, 10.513], [2.094, 12.549, 5.334], [12.161, 7.357, 11.482], [4.498, 8.638, 1.158], [8.52, 12.023, 3.425], [8.598, 3.439, 2.791], [12.786, 12.593, 13.149], [5.16, 1.645, 0.959], [4.725, 12.534, 2.978], [2.875, 4.821, 7.593], [13.5, 10.298, 13.916], [0.156, 5.311, 10.376], [3.987, 1.332, 11.94], [13.679, 12.981, 10.789], [4.156, 0.951, 9.349], [3.191, 8.16, 8.987], [11.163, 3.694, 10.215], [0.309, 1.542, 10.494], [6.337, 5.806, 7.393], [2.105, 8.626, 0.509], [0.068, 8.043, 1.95], [12.677, 10.086, 8.871], [7.317, 1.646, 3.863], [7.577, 7.843, 13.71], [10.702, 0.984, 5.558], [5.5, 5.402, 3.429], [11.369, 12.531, 6.504], [7.697, 9.432, 5.612], [8.414, 7.558, 3.137], [7.375, 2.887, 9.366], [7.542, 1.496, 12.292], [13.972, 7.958, 13.01], [6.287, 8.721, 10.044]], "Te": [[8.126, 7.08, 11.279], [2.191, 3.523, 10.275], [6.133, 8.802, 3.542], [5.221, 6.83, 13.92], [8.212, 5.33, 4.595], [4.942, 2.752, 3.823], [8.175, 1.122, 6.239], [10.925, 13.289, 3.992], [0.115, 13.956, 4.419], [11.155, 11.875, 10.007], [11.792, 7.644, 8.923], [12.127, 0.25, 7.59], [7.093, 11.974, 5.806], [0.065, 10.357, 10.561], [9.495, 2.363, 13.77], [3.04, 14.13, 1.464], [13.219, 3.805, 8.637], [10.194, 13.053, 13.18], [13.199, 6.369, 0.491], [10.063, 9.072, 4.485], [5.387, 2.622, 7.64], [1.563, 11.015, 14.074], [13.447, 14.033, 0.658], [9.411, 11.277, 0.637], [9.178, 11.94, 7.811], [4.301, 6.391, 5.71], [4.159, 9.613, 7.045], [9.317, 4.324, 8.457], [7.285, 3.777, 0.587], [1.41, 12.409, 7.967], [6.183, 3.621, 11.576], [10.832, 9.139, 12.84], [1.006, 6.935, 8.222], [13.05, 10.152, 2.012], [11.393, 1.355, 11.546], [3.458, 3.127, 13.906], [1.9, 7.152, 12.82], [11.119, 3.093, 2.253], [9.462, 7.136, 0.83], [1.822, 14.131, 11.985], [2.55, 10.562, 3.738], [7.293, 14.172, 2.245], [1.821, 0.661, 8.073], [0.011, 2.937, 2.139], [11.828, 3.203, 4.899], [11.012, 5.212, 12.344], [3.456, 9.911, 10.958], [13.095, 10.572, 6.339], [1.333, 3.365, 5.851], [4.126, 14.151, 5.249], [8.491, 0.574, 10.034], [7.498, 11.172, 11.334], [13.71, 2.752, 12.894], [5.069, 11.017, 0.06], [4.803, 6.241, 9.68], [7.97, 8.012, 7.785], [5.847, 14.358, 13.258], [14.382, 7.01, 4.331], [5.57, 13.289, 9.062], [2.853, 5.564, 1.989]]}}, "structure_relaxed_by_dft": {"cubic_cell_side_angstrom": 14.804, "positions_angstrom": {"Ge": [[1.407, 4.956, 3.761], [0.928, 12.558, 2.101], [3.773, 11.65, 8.931], [0.878, 4.773, 14.751], [7.496, 10.618, 14.125], [2.383, 1.094, 3.783], [1.045, 1.254, 14.528], [9.473, 9.705, 10.72], [2.16, 12.868, 5.49], [12.263, 7.475, 11.701], [4.377, 8.91, 1.497], [8.488, 12.189, 3.348], [8.908, 3.344, 2.666], [12.966, 12.794, 13.508], [5.323, 1.711, 0.908], [4.827, 12.81, 3.124], [2.877, 4.997, 7.71], [13.765, 10.497, 14.24], [0.101, 5.413, 10.511], [3.94, 1.347, 12.179], [13.791, 13.211, 11.088], [4.261, 0.987, 9.583], [3.128, 8.281, 9.074], [11.313, 3.645, 10.494], [0.17, 1.752, 10.929], [6.417, 5.814, 7.516], [2.127, 8.782, 0.391], [0.138, 8.151, 1.876], [12.799, 10.318, 9.201], [7.506, 1.714, 3.874], [7.595, 8.152, 13.99], [10.805, 0.928, 5.504], [5.678, 5.474, 3.586], [11.356, 12.716, 6.69], [7.978, 9.456, 5.589], [8.903, 7.445, 3.064], [7.431, 3.01, 9.515], [7.527, 1.495, 12.379], [14.129, 8.137, 13.219], [6.31, 8.967, 9.922]], "Te": [[8.048, 7.415, 11.508], [2.142, 3.596, 10.372], [6.556, 8.566, 3.573], [5.352, 7.051, 14.61], [9.213, 5.231, 4.474], [5.108, 2.744, 3.855], [8.293, 1.097, 6.259], [10.942, 13.367, 4.129], [0.204, 14.259, 4.512], [11.287, 12.183, 10.232], [11.924, 7.857, 9.145], [12.144, 0.212, 7.646], [7.193, 11.941, 5.986], [14.762, 10.619, 10.851], [9.634, 2.371, 13.683], [3.131, 14.342, 1.541], [13.338, 3.869, 8.885], [10.402, 13.44, 13.895], [13.471, 6.464, 0.462], [10.33, 9.247, 4.406], [5.383, 2.731, 7.882], [1.547, 11.217, 14.354], [13.901, 14.297, 0.657], [9.672, 11.373, 0.749], [9.162, 12.111, 8.032], [4.425, 6.516, 5.859], [4.167, 9.727, 7.145], [9.535, 4.273, 8.632], [7.431, 3.832, 0.595], [1.445, 12.741, 8.112], [6.263, 3.722, 11.762], [10.965, 9.399, 12.941], [0.935, 7.044, 8.31], [13.355, 10.212, 2.064], [11.411, 1.281, 11.673], [3.562, 3.212, 14.09], [1.804, 7.35, 12.942], [11.105, 2.137, 1.888], [9.749, 7.483, 0.573], [1.766, 14.583, 12.301], [2.697, 10.856, 3.912], [7.31, 14.453, 2.267], [1.834, 0.848, 8.527], [0.192, 3.236, 2.21], [12.418, 2.578, 4.276], [11.072, 5.294, 12.539], [3.559, 10.01, 11.04], [13.174, 10.836, 6.654], [1.492, 3.489, 5.913], [4.217, 14.471, 5.442], [8.244, 0.578, 10.03], [7.586, 11.451, 11.696], [14.115, 3.069, 13.325], [5.213, 11.286, 0.34], [4.91, 6.492, 9.787], [8.176, 7.915, 7.669], [5.804, 14.632, 13.405], [0.156, 7.197, 4.297], [5.564, 13.517, 9.349], [3.378, 5.733, 2.168]]}}, "run_times": ["melt and quench on a learned NEP in LAMMPS, and an anneal on PET-MAD-S 1.6, 6 runs (100 atoms): 1,169 to 1,546 s each on 4 vCPUs (AMD EPYC).", "r²SCAN+rVV10 relaxation in VASP, 6 runs (100 atoms): 440 to 2,478 s each on 16 vCPUs (AMD EPYC, Intel Xeon).", "r²SCAN response to a field in VASP, with no result, 3 runs: 59 to 77 s each on 16 vCPUs (Intel Xeon).", "r²SCAN+rVV10 elastic constants in VASP, 6 runs (100 atoms): 859 to 1,202 s each on 16 vCPUs (Intel Xeon).", "HSE06 levels in VASP, 4 runs (100 atoms): 180 to 220 s each on 16 vCPUs (AMD EPYC, Intel Xeon).", "r²SCAN optical spectrum in VASP, 4 runs (100 atoms): 360 to 454 s each on 16 vCPUs (Intel Xeon).", "r²SCAN response to a field in VASP (100 atoms): 2,493 s on 16 vCPUs (Intel Xeon).", "r²SCAN+rVV10 force constants in VASP (100 atoms): 424 s on 16 vCPUs (Intel Xeon)."]}